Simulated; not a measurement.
{"series": "Wurtzites with 4 As on anion sites, in a cell of 48 formula units, stress-free", "what_changes": "the host", "about": "These values are gathered from the members' own records, and the series may have further members that aren't given here. A pair of members is compared in the methods that have both. The methods disagree on it if two put it in opposite orders, each by more than any stated margin, and it's otherwise too close to tell if one is within that margin. Signs are counted likewise. A percentage is null where the mean size is within the margin. Agreement between methods doesn't show that they're right.", "quantities": [{"quantity": "the rock salt phase's energy over the wurtzite phase's, in meV per formula unit", "methods_and_checks": ["DFT, from structures that the learned potential PET-MAD proposed. Each semilocal functional has its own relaxations, and any other method is a single point on those of r²SCAN+rVV10. Rock salt's cations are always quasi-random. The nearest checks against measurements follow, for r²SCAN+rVV10. The dopant's share past which rock salt is lower than wurtzite, against where it first appears in films: 33% off on 4 values (mark 25%). This missed our marks. It's 49% against 35 to 40% in AlScN, 37% against 58% in ZnMgO, and 19% against 30% in AlCrN."], "members": [{"member": "AlN", "r²SCAN+rVV10": 465.1, "r²SCAN": 497.6, "PBEsol": 367.1, "LDA": 363.7, "HSE06": 454.6}, {"member": "GaN", "note": "No value, as the rock salt phase distorted past our own limit of 0.40 Å rms."}, {"member": "Al0.75Sc0.25N", "r²SCAN+rVV10": 307.2, "r²SCAN": 341.6, "PBEsol": 221.1, "LDA": 210.9, "HSE06": 308.3}, {"member": "Al0.67Sc0.33N", "r²SCAN+rVV10": 242.5, "r²SCAN": 281.2, "PBEsol": 160.0, "LDA": 144.7, "HSE06": 250.5}], "agreement": {"margin": 2.0, "all methods": {"on_each_member's_sign": {"agree": 3, "disagree": 0}, "on_each_pair's_order": {"agree": 3, "disagree": 0}}, "r²SCAN against r²SCAN+rVV10": {"on_each_member's_sign": {"agree": 3, "disagree": 0}, "on_each_pair's_order": {"agree": 3, "disagree": 0}, "mean_difference": 35.2, "mean_absolute_difference_as_percent_of_the_mean_size": 10.4, "mean_absolute_difference_in_changes_between_members_as_percent_of_their_mean_size": 2.8}, "PBEsol against r²SCAN+rVV10": {"on_each_member's_sign": {"agree": 3, "disagree": 0}, "on_each_pair's_order": {"agree": 3, "disagree": 0}, "mean_difference": -88.9, "mean_absolute_difference_as_percent_of_the_mean_size": 26.3, "mean_absolute_difference_in_changes_between_members_as_percent_of_their_mean_size": 7.0}, "LDA against r²SCAN+rVV10": {"on_each_member's_sign": {"agree": 3, "disagree": 0}, "on_each_pair's_order": {"agree": 3, "disagree": 0}, "mean_difference": -98.5, "mean_absolute_difference_as_percent_of_the_mean_size": 29.1, "mean_absolute_difference_in_changes_between_members_as_percent_of_their_mean_size": 2.3}, "HSE06 against r²SCAN+rVV10": {"on_each_member's_sign": {"agree": 3, "disagree": 0}, "on_each_pair's_order": {"agree": 3, "disagree": 0}, "mean_difference": -0.467, "mean_absolute_difference_as_percent_of_the_mean_size": 1.9, "mean_absolute_difference_in_changes_between_members_as_percent_of_their_mean_size": 8.3}}}, {"quantity": "the wurtzite phase's gap, in eV", "methods_and_checks": ["DFT, from structures that the learned potential PET-MAD proposed. Each semilocal functional has its own relaxations, and any other method is a single point on those of r²SCAN+rVV10. The gap counts a defect's level. The nearest checks against measurements follow. The HSE06 gap, against AlScN, AlBN, AlYN and ZnMgO films: 12% off on 13 values (mark 10%); the changes are 39% off; 7 of 8 go the right way. This missed our marks."], "members": [{"member": "AlN", "r²SCAN+rVV10": 3.67, "r²SCAN": 3.68, "PBEsol": 2.94, "LDA": 3.17, "HSE06": 4.24}, {"member": "GaN", "r²SCAN+rVV10": 1.72, "r²SCAN": 1.71, "PBEsol": 1.25, "LDA": 1.45, "HSE06": 2.48}, {"member": "Al0.75Sc0.25N", "r²SCAN+rVV10": 1.9, "r²SCAN": 1.93, "PBEsol": 1.49, "LDA": 1.44, "HSE06": 2.47}, {"member": "Al0.67Sc0.33N", "r²SCAN+rVV10": 2.11, "r²SCAN": 2.13, "PBEsol": 1.72, "LDA": 1.65, "HSE06": 2.71}], "agreement": {"margin": 0.03, "all methods": {"on_each_member's_sign": {"agree": 4, "disagree": 0}, "on_each_pair's_order": {"agree": 5, "disagree": 0, "too_close_to_tell": 1}}, "r²SCAN against r²SCAN+rVV10": {"on_each_member's_sign": {"agree": 4, "disagree": 0}, "on_each_pair's_order": {"agree": 6, "disagree": 0}, "mean_difference": 0.0125, "mean_absolute_difference_as_percent_of_the_mean_size": 0.7, "mean_absolute_difference_in_changes_between_members_as_percent_of_their_mean_size": 2.1}, "PBEsol against r²SCAN+rVV10": {"on_each_member's_sign": {"agree": 4, "disagree": 0}, "on_each_pair's_order": {"agree": 6, "disagree": 0}, "mean_difference": -0.5, "mean_absolute_difference_as_percent_of_the_mean_size": 21.3, "mean_absolute_difference_in_changes_between_members_as_percent_of_their_mean_size": 17.8}, "LDA against r²SCAN+rVV10": {"on_each_member's_sign": {"agree": 4, "disagree": 0}, "on_each_pair's_order": {"agree": 5, "disagree": 0, "too_close_to_tell": 1}, "mean_difference": -0.422, "mean_absolute_difference_as_percent_of_the_mean_size": 18.0, "mean_absolute_difference_in_changes_between_members_as_percent_of_their_mean_size": 11.4}, "HSE06 against r²SCAN+rVV10": {"on_each_member's_sign": {"agree": 4, "disagree": 0}, "on_each_pair's_order": {"agree": 5, "disagree": 0, "too_close_to_tell": 1}, "mean_difference": 0.625, "mean_absolute_difference_as_percent_of_the_mean_size": 26.6, "mean_absolute_difference_in_changes_between_members_as_percent_of_their_mean_size": 9.9}}}, {"quantity": "the barrier to uniform reversal by the layered hexagonal structure, in meV per formula unit", "methods_and_checks": ["DFT, from structures that the learned potential PET-MAD proposed. Each semilocal functional has its own relaxations, and any other method is a single point on those of r²SCAN+rVV10. A barrier is its top over the starting state, so it leaves out the larger climb from any lower structure on the way. Barriers have no measured values. The nearest checks against measurements follow, for r²SCAN+rVV10. The steepest slope of a uniform reversal's energy against its polarisation, in stress-free cells, against alloy films' coercive fields: 4.0 times as large on 9 values (mark 50%). This missed our marks. In clamped AlScN it's 6 times. Films switch by nuclei and moving walls. That slope's relative changes, against those of coercive fields: the changes are 39% off; 12 of 14 go the right way. This met our marks."], "members": [{"member": "AlN", "r²SCAN+rVV10": 363.4, "r²SCAN": 370.6, "PBEsol": 322.6, "LDA": 326.0, "HSE06": 361.3}, {"member": "GaN", "r²SCAN+rVV10": 534.9, "r²SCAN": 533.9, "PBEsol": 508.1, "LDA": 528.5, "HSE06": 532.2}, {"member": "Al0.75Sc0.25N", "r²SCAN+rVV10": 235.1, "r²SCAN": 242.9, "PBEsol": 191.5, "LDA": 188.8, "HSE06": 234.7}, {"member": "Al0.67Sc0.33N", "r²SCAN+rVV10": 208.4, "r²SCAN": 217.9, "PBEsol": 163.6, "LDA": 157.6, "HSE06": 209.8}], "agreement": {"margin": 2.0, "all methods": {"on_each_member's_sign": {"agree": 4, "disagree": 0}, "on_each_pair's_order": {"agree": 6, "disagree": 0}}, "r²SCAN against r²SCAN+rVV10": {"on_each_member's_sign": {"agree": 4, "disagree": 0}, "on_each_pair's_order": {"agree": 6, "disagree": 0}, "mean_difference": 5.88, "mean_absolute_difference_as_percent_of_the_mean_size": 1.9, "mean_absolute_difference_in_changes_between_members_as_percent_of_their_mean_size": 2.9}, "PBEsol against r²SCAN+rVV10": {"on_each_member's_sign": {"agree": 4, "disagree": 0}, "on_each_pair's_order": {"agree": 6, "disagree": 0}, "mean_difference": -39.0, "mean_absolute_difference_as_percent_of_the_mean_size": 11.6, "mean_absolute_difference_in_changes_between_members_as_percent_of_their_mean_size": 5.1}, "LDA against r²SCAN+rVV10": {"on_each_member's_sign": {"agree": 4, "disagree": 0}, "on_each_pair's_order": {"agree": 6, "disagree": 0}, "mean_difference": -35.2, "mean_absolute_difference_as_percent_of_the_mean_size": 10.5, "mean_absolute_difference_in_changes_between_members_as_percent_of_their_mean_size": 12.8}, "HSE06 against r²SCAN+rVV10": {"on_each_member's_sign": {"agree": 4, "disagree": 0}, "on_each_pair's_order": {"agree": 6, "disagree": 0}, "mean_difference": -0.95, "mean_absolute_difference_as_percent_of_the_mean_size": 0.5, "mean_absolute_difference_in_changes_between_members_as_percent_of_their_mean_size": 1.3}}}, {"quantity": "the barrier on the lowest free path found, in meV per formula unit", "methods_and_checks": ["DFT, from structures that the learned potential PET-MAD proposed. Each semilocal functional has its own relaxations, and any other method is a single point on those of r²SCAN+rVV10. A barrier is its top over the starting state, so it leaves out the larger climb from any lower structure on the way. On a free path the rows of atoms needn't reverse in step, so its barrier depends on the cell's size. The main method is r²SCAN+rVV10. The other methods have only the saddle that is highest in the main one. Barriers have no measured values. The nearest checks against measurements follow, for r²SCAN+rVV10. The steepest slope of a uniform reversal's energy against its polarisation, in stress-free cells, against alloy films' coercive fields: 4.0 times as large on 9 values (mark 50%). This missed our marks. In clamped AlScN it's 6 times. Films switch by nuclei and moving walls. That slope's relative changes, against those of coercive fields: the changes are 39% off; 12 of 14 go the right way. This met our marks."], "members": [{"member": "AlN", "r²SCAN+rVV10": 84.0, "r²SCAN": 80.8, "PBEsol": 82.5, "LDA": 85.4, "HSE06": 81.7}, {"member": "GaN", "r²SCAN+rVV10": 120.2, "r²SCAN": 113.0, "PBEsol": 112.6, "LDA": 120.3, "HSE06": 109.6}, {"member": "Al0.75Sc0.25N", "r²SCAN+rVV10": 74.4, "r²SCAN": 71.3, "PBEsol": 71.1, "LDA": 74.1, "HSE06": 70.6}, {"member": "Al0.67Sc0.33N", "r²SCAN+rVV10": 55.8, "r²SCAN": 53.4, "PBEsol": 54.9, "LDA": 56.1, "HSE06": 53.0}], "agreement": {"margin": 2.0, "all methods": {"on_each_member's_sign": {"agree": 4, "disagree": 0}, "on_each_pair's_order": {"agree": 6, "disagree": 0}}, "r²SCAN against r²SCAN+rVV10": {"on_each_member's_sign": {"agree": 4, "disagree": 0}, "on_each_pair's_order": {"agree": 6, "disagree": 0}, "mean_difference": -3.98, "mean_absolute_difference_as_percent_of_the_mean_size": 4.8, "mean_absolute_difference_in_changes_between_members_as_percent_of_their_mean_size": 7.1}, "PBEsol against r²SCAN+rVV10": {"on_each_member's_sign": {"agree": 4, "disagree": 0}, "on_each_pair's_order": {"agree": 6, "disagree": 0}, "mean_difference": -3.33, "mean_absolute_difference_as_percent_of_the_mean_size": 4.0, "mean_absolute_difference_in_changes_between_members_as_percent_of_their_mean_size": 10.8}, "LDA against r²SCAN+rVV10": {"on_each_member's_sign": {"agree": 4, "disagree": 0}, "on_each_pair's_order": {"agree": 6, "disagree": 0}, "mean_difference": 0.375, "mean_absolute_difference_as_percent_of_the_mean_size": 0.6, "mean_absolute_difference_in_changes_between_members_as_percent_of_their_mean_size": 2.6}, "HSE06 against r²SCAN+rVV10": {"on_each_member's_sign": {"agree": 4, "disagree": 0}, "on_each_pair's_order": {"agree": 6, "disagree": 0}, "mean_difference": -4.88, "mean_absolute_difference_as_percent_of_the_mean_size": 5.8, "mean_absolute_difference_in_changes_between_members_as_percent_of_their_mean_size": 12.8}}}, {"quantity": "the polarisation that reverses by the layered hexagonal structure, in μC/cm²", "methods_and_checks": ["DFT, from structures that the learned potential PET-MAD proposed. Each semilocal functional has its own relaxations, and any other method is a single point on those of r²SCAN+rVV10. The nearest checks against measurements follow, for r²SCAN+rVV10. The polarisation, against the remanent one of AlScN, AlBN, AlYN, AlGdN, GaScN and ZnMgO films: 7% off on 15 values (mark 10%); the changes are 37% off; 6 of 6 go the right way. This met our marks."], "members": [{"member": "AlN", "r²SCAN+rVV10": 125.5, "r²SCAN": 125.3, "PBEsol": 124.6, "LDA": 126.6}, {"member": "GaN", "r²SCAN+rVV10": 127.9, "r²SCAN": 127.3, "PBEsol": 127.3, "LDA": 130.1}, {"member": "Al0.75Sc0.25N", "r²SCAN+rVV10": 104.3, "r²SCAN": 104.5, "PBEsol": 102.8, "LDA": 104.0}, {"member": "Al0.67Sc0.33N", "r²SCAN+rVV10": 105.7, "r²SCAN": 105.7, "PBEsol": 104.7, "LDA": 106.0}], "agreement": {"margin": 0.3, "all methods": {"on_each_member's_sign": {"agree": 4, "disagree": 0}, "on_each_pair's_order": {"agree": 6, "disagree": 0}}, "r²SCAN against r²SCAN+rVV10": {"on_each_member's_sign": {"agree": 4, "disagree": 0}, "on_each_pair's_order": {"agree": 6, "disagree": 0}, "mean_difference": -0.15, "mean_absolute_difference_as_percent_of_the_mean_size": 0.2, "mean_absolute_difference_in_changes_between_members_as_percent_of_their_mean_size": 2.9}, "PBEsol against r²SCAN+rVV10": {"on_each_member's_sign": {"agree": 4, "disagree": 0}, "on_each_pair's_order": {"agree": 6, "disagree": 0}, "mean_difference": -1.0, "mean_absolute_difference_as_percent_of_the_mean_size": 0.9, "mean_absolute_difference_in_changes_between_members_as_percent_of_their_mean_size": 3.1}, "LDA against r²SCAN+rVV10": {"on_each_member's_sign": {"agree": 4, "disagree": 0}, "on_each_pair's_order": {"agree": 6, "disagree": 0}, "mean_difference": 0.825, "mean_absolute_difference_as_percent_of_the_mean_size": 0.8, "mean_absolute_difference_in_changes_between_members_as_percent_of_their_mean_size": 9.2}}}]}